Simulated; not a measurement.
{"formula": "MnBPO", "space_group": "Pmc2_1", "property": "lattice thermal conductivity", "of": {"temperature_K": 300}, "method": {"name": "harmonic phonons by finite displacements in r²SCAN", "program": "Our DFT code for the forces and phonopy 4.13 for the interpolation, with our own scripts for the force constants and sums", "known_error": "In our tests of r²SCAN, 11 of 136 crystals with a measured structure had an imaginary mode, and in 7 crystals whose lowest mode was at 20i to 73i cm⁻¹, VASP's lay within 9 cm⁻¹ of it."}, "notes": ["The electrons are smeared by 0.15 eV, which weakens any anomaly that comes from the Fermi surface.", "The k-points can move a metal's low modes far: in our tests a denser mesh raised one by half in one metal, and made a large imaginary one real in another.", "Wavevectors q are in the reciprocal axes of the conventional cell.", "The remaining notes are on the crystal's structure and ground state.", "r²SCAN can give a metal moments that are too large, or that the real one lacks, and can choose the wrong order."], "caution": "Some of these results are doubtful; see the notes after them.", "values": {"conductivity_W_per_m_K": null}, "structure": {"cell": {"a": 3.309, "b": 6.489, "c": 4.649}, "sites": [["Mn", "2a", 0, 0.1471, 0], ["B", "2b", 0.5, 0.3999, 0.4023], ["P", "2a", 0, 0.2335, 0.5047], ["O", "2b", 0.5, 0.4098, 0.0722]], "relaxed_in": "r²SCAN", "starting_structure": "a calculated one from the Open Quantum Materials Database"}, "ground_state": {"method": "r²SCAN", "program": "our DFT code", "energy_above_hull_meV_per_atom": 398, "magnetic_order": "antiferromagnetic"}, "notes_on_the_results": {"notes": ["No conductivity was calculated, since the Boltzmann equation needs every phonon to be real.", "The imaginary modes weren't calculated again with more k-points, although too few can make one where the bands are steep.", "There are imaginary modes at 5 of the 8 wavevectors that were calculated. The lowest calculated mode is 140i cm⁻¹ at q = (0, 1/2, 0). It has 52% of its kinetic energy on P, 20% on O, 17% on Mn and 11% on B, and moves the atoms mostly along a. P moves furthest. So in r²SCAN the crystal would distort at 0 K, but that functional can invent such a mode in a magnetic metal. In our test it gave a stable ferromagnet (hcp Co) a mode of about 250i cm⁻¹ in two codes, where PBEsol has a real one at 266 cm⁻¹.", "The remaining notes are on the crystal's structure and ground state.", "The ground state's bands, in r²SCAN, touch or overlap only slightly, and that functional can close a real gap."]}, "run_times": {"this_property": ["Our DFT code, r²SCAN single point, 65 runs (spin-polarised): from 22 s (16 atoms, 480 k-points) to 2.7 min (32 atoms, 240 k-points) on 16 vCPUs (AMD EPYC), summing to 79 min.", "phonopy, phonon spectrum and thermal properties from given force constants (8 atoms): 2 s on 4 vCPUs (AMD EPYC).", "phonopy, phonon density of states from given force constants (8 atoms): 2 s on 4 vCPUs (AMD EPYC).", "Together these used 21 vCPU-hours."]}}